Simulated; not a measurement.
{"formula": "U2Pd2In", "space_group": "P4/mbm", "property": "altermagnetism and spin splitting", "method": {"name": "r²SCAN", "program": "The DFT code and BoltzTraP2 26.3.1", "known_error": "Its classing of a given order agreed with a second analysis for all 137 antiferromagnets in our tests, and r²SCAN overstated the largest splitting by 40% in the one metal that we set against photoemission (Yang et al., arXiv:2405.12575)."}, "notes": ["These values belong to the calculated collinear order, which may well not be the real one, and another order would have others.", "The remaining notes are on the crystal's structure and ground state.", "A partly filled 5f shell has several states in r²SCAN, and a calculation can end in one that is up to 0.1 eV per atom above the lowest, with another gap and another ranking of the magnetic orders. In our tests, r²SCAN's volumes for metals with moments on uranium ran from 4% too small to 7% too large.", "The moments on uranium are the spins alone, without the orbital moment, which opposes the spin and is usually as large or larger. The real moments on uranium, and their order, may be quite different, and in many such metals they vanish.", "DFT can miss strong correlation in the 5f bands of uranium, so the real states at the Fermi level may be quite different.", "r²SCAN can give a metal moments that are too large, or that the real one lacks, and can choose the wrong order."], "values": {"is_altermagnet": true, "largest_spin_moment_within_a_sphere_μB": 2.38, "wave_type": "d", "mean_splitting_in_the_top_1_eV_of_filled_states_eV": 0.036, "mean_splitting_in_the_bottom_1_eV_of_empty_states_eV": 0.063, "largest_splitting_in_those_filled_states_eV": 0.285, "largest_spin_polarisation_of_a_current_percent": 10, "is_clearly_below_other_sorts_of_order": false, "best_other_order_less_best_altermagnet_meV_per_magnetic_atom": null}, "measured": ["Measured: ordered moment 1.4 μB (for U).", "Measured: ordered moment 1.6 μB (for U, 10 K, neutron diffraction)."], "structure": {"cell": {"a": 7.682, "c": 3.864}, "sites": [["U", "4g", 0.1726, 0.6726, 0], ["Pd", "4h", 0.3695, 0.8695, 0.5], ["In", "2b", 0, 0, 0.5]], "relaxed_in": "r²SCAN", "starting_structure": "a calculated one from the Materials Project"}, "ground_state": {"method": "r²SCAN", "program": "dft", "energy_above_hull_meV_per_atom": 38, "magnetic_order": "antiferromagnetic"}, "notes_on_the_results": {"notes": ["In the calculated order, spins are parallel out to 3.86 Å, and opposed in all of the U–U pairs at 4.02 Å and in none at 5.39 Å. The real crystal's pattern can be another.", "It is an altermagnet, of d-wave type. No translation or inversion takes one spin's atoms to the other's, but a fourfold rotation does. So the two spins' bands are split, with a sign that changes across two surfaces through Γ. Of the orders that were searched, the best that isn't an altermagnet came out no higher than it. That compares the best order of each sort on the structure and k-points of the search's rougher runs, and so leaves out what each gains by relaxing. An order that alternates from cell to cell is no altermagnet. For each of the 5 distinct ways to double the cell, the one that is most like this order was also run, with no atom moved from this order's own relaxed structure. The lowest of those, which alternates across the (101) planes, lies 16 meV per U higher.", "The splittings leave out spin–orbit coupling, and are between each band and the same band of the other spin at its k-point. A mean splitting is over a mesh of 1,009 k-points that is skewed to keep off the planes where symmetry allows no splitting. The largest splitting found in the top 1 eV of the filled states is 0.29 eV, between −0.97 and −0.69 eV from the Fermi level, at a point near k = (0.36, 0.36, 0.5). Bands are paired in order of energy, which understates a splitting where they cross. By BoltzTraP2, at 300 K and with one relaxation time for both spins, a current is polarised by up to 10%, one way along [1 1 0] and the other way along [1 −1 0]. Here k is in the reciprocal axes of the conventional cell."]}, "run_times": {"this_property": ["r²SCAN single point with band energies (10 atoms, 400 k-points, bands at 504 k-points, spin-polarised): 2.2 min on 16 vCPUs (AMD EPYC).", "BoltzTraP2, band interpolation and Boltzmann transport for one spin (10 atoms, 14 bands, 160 irreducible k-points): 3 s on 16 vCPUs (Intel Xeon).", "r²SCAN single point (10 atoms, 192 k-points, spin-polarised): 2.8 min on 4 vCPUs (AMD EPYC).", "r²SCAN single point, 5 runs (20 atoms, 96 k-points, spin-polarised): 59 s to 23 min each on 16 vCPUs (AMD EPYC), summing to 50 min.", "Together these used 14 vCPU-hours."]}}